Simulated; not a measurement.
{"formula": "NaCa2IO6", "space_group": "P2_1/c", "property": "dielectric response", "method": {"name": "r²SCAN perturbation theory, at 0 K", "program": "dft", "known_error": "In our tests against measurements, in r²SCAN, electronic permittivities of main-group and closed-shell compounds were typically 4% too high (65 crystals), and static ones under 20 were 4% off (85, mostly measured at room temperature)."}, "notes": ["The indices and the reflectance, at normal incidence, hold well below the gap and above the vibrations, and the polarisability is by Clausius and Mossotti's relation. A single permittivity is a mean over directions, and the single index and the reflectance follow from the mean electronic permittivity. The principal indices are listed lowest first, and the birefringence is their spread.", "Tensors have x along a and y in the plane of a and b, and a Born tensor is that of the atom at its site's listed position, with a row for each direction of the field. An element's sites are numbered in the structure's order.", "The listed frequencies are harmonic, at Γ and transverse, with each degenerate set given once. Stability away from Γ wasn't calculated.", "The values leave out spin–orbit coupling.", "The remaining notes are on the crystal's structure and ground state.", "The gap in r²SCAN is typically 20 to 30% too narrow, by our tests."], "structure": {"cell": {"a": 5.517, "b": 5.797, "c": 9.566, "beta": 124.07}, "sites": [["Na", "2a", 0, 0, 0], ["Ca", "4e", 0.2246, 0.0593, 0.7436], ["I", "2d", 0.5, 0, 0.5], ["O", "4e", 0.1769, 0.1749, 0.4543], ["O", "4e", 0.2636, 0.7333, 0.4276], ["O", "4e", 0.3933, 0.0565, 0.2789]], "relaxed_in": "r²SCAN", "starting_structure": "a calculated one from the Materials Project"}, "values": {"static_permittivity": 10.3, "electronic_permittivity": 3.16, "ionic_permittivity": 7.09, "refractive_index": 1.78, "principal_refractive_indices": [1.767, 1.777, 1.792], "birefringence": 0.025, "reflectance_below_the_gap": 0.079, "electronic_polarisability_Å3_per_formula_unit": 12.7, "static_permittivity_tensor": [[9.76, 0, -0.74], [0, 8.77, 0], [-0.74, 0, 12.2]], "electronic_permittivity_tensor": [[3.2, 0, 0.03], [0, 3.16, 0], [0.03, 0, 3.13]], "born_charges_e": [{"site": "Na", "mean": 1.16, "tensor": [[1.14, 0.08, -0.11], [-0.07, 1.2, 0.01], [0.11, 0.06, 1.15]]}, {"site": "Ca", "mean": 2.41, "tensor": [[2.47, 0.06, 0.13], [0.13, 2.44, 0.08], [-0.04, 0.24, 2.31]]}, {"site": "I", "mean": 4.81, "tensor": [[4.89, 0.08, 0], [0.24, 4.76, -0.07], [0.16, 0.16, 4.78]]}, {"site": "O1", "mean": -1.79, "tensor": [[-2.1, 0.23, -0.14], [0.24, -1.66, 0.13], [-0.17, 0.06, -1.61]]}, {"site": "O2", "mean": -1.81, "tensor": [[-1.63, -0.26, -0.27], [-0.27, -2.21, -0.4], [-0.25, -0.38, -1.59]]}, {"site": "O3", "mean": -1.79, "tensor": [[-1.75, 0.12, 0.33], [0.12, -1.55, 0.25], [0.33, 0.22, -2.08]]}], "infrared_active_frequencies_cm-1": [89, 112, 148, 153, 177, 180, 186, 207, 211, 220, 233, 245, 260, 269, 284, 292, 314, 334, 349, 355, 367, 426, 436, 443, 474, 488, 489, 656, 657, 666, 683, 688, 705], "permittivity_that_each_adds": [0.15, 0.89, 0.03, 0.02, 0.96, 0.45, 0.23, 0.02, 1.29, 0.2, 0.47, 0.09, 0.22, 0.07, 0.06, 0.0, 0.0, 0.0, 0.01, 0.02, 0.0, 0.38, 0.32, 0.48, 0.13, 0.04, 0.01, 0.12, 0.2, 0.14, 0.01, 0.09, 0.0], "other_optical_frequencies_cm-1": [116, 117, 143, 183, 185, 196, 217, 224, 249, 265, 278, 280, 433, 445, 459, 475, 476, 492, 622, 638, 643, 680, 716, 717], "highest_polar_longitudinal_frequency_cm-1": 756}, "measured": ["The measured highest Raman-active phonon that isn't an LO mode is 721 cm⁻¹, by Raman spectroscopy, on a powder (Kubel et al., Zeitschrift für anorganische und allgemeine Chemie, 2013).", "A measured frequency includes anharmonicity, which a harmonic one leaves out, and a mode that the measurement doesn't see can lie higher.", "Measured: highest zone-centre phonon 717 cm⁻¹ (powder, Raman)."], "ground_state": {"method": "r²SCAN", "program": "dft", "energy_above_hull_meV_per_atom": 0, "magnetic_order": "none"}, "notes_on_the_results": {"notes": ["Of the 7.09 that the ions add to the mean permittivity, 1.29 comes from the vibration at 211 cm⁻¹ (kinetic energy 46% Ca, 24% O, 16% Na and 15% I), 0.96 from that at 177 cm⁻¹ (46% Ca, 27% Na, 16% I and 11% O) and 0.89 from that at 112 cm⁻¹ (52% I, 33% O and 11% Ca). The lowest vibration that adds 0.1 or more is at 89 cm⁻¹ (47% I, 31% O and 21% Ca), and adds 0.15. The polar vibrations' mean frequency, weighted by what each adds and taken over inverse squares, is 188 cm⁻¹.", "The lowest optical vibration's kinetic energy is 47% I, 31% O and 21% Ca, and the highest one's 99% O.", "The structure's symmetry forbids piezoelectricity."]}, "run_times": {"this_property": ["r²SCAN DFPT Γ-point phonons, permittivity and Born charges with their ground state (20 atoms, 36 k-points, further k-points of its own for the field's response): 41 s on 16 vCPUs (AMD EPYC)."]}}